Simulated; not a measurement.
{"formula": "LiVTeO6", "space_group": "P-31c", "property": "refractive index and optical absorption", "method": {"name": "r²SCAN by independent particles, moved to HSE06's gap, without excitons, local fields, phonons or spin–orbit coupling", "program": "dft", "known_error": "In our tests on 54 crystals with direct gaps over 1.2 eV, it missed the refractive index measured below the gap by 3% on average, while Abbe numbers were about a quarter too high, and absorption near the edge was often only half the measured."}, "notes": ["If p, d or f levels of Te form a band edge, spin–orbit coupling mixes them, which can brighten a weak or forbidden transition, though not one that parity forbids.", "The onsets share the error of HSE06's gap. In our tests on 25 oxides of early transition metals to which it gave 2 to 4 eV, HSE06 missed the measured gap, mostly an edge of absorption, by 0.4 eV on average, and was usually too wide.", "The remaining notes are on the crystal's structure and ground state.", "The gap in r²SCAN is typically 20 to 30% too narrow, by our tests."], "values": {"refractive_index_at_long_wavelengths": 2.23, "electronic_permittivity": 4.98, "refractive_index_at_589_nm": 2.38, "refractive_index_at_589_nm_by_polarisation": {"across c": 2.46, "along c": 2.2}, "birefringence_at_long_wavelengths": 0.232, "birefringence_at_589_nm": 0.265, "abbe_number": 9.9, "onset_of_direct_absorption_at_1_per_μm_eV": 3.11, "onset_above_band_gap_eV": 0.27, "onset_of_direct_absorption_at_10_per_μm_eV": 3.29, "direct_absorption_at_589_nm_per_μm": 0, "efficiency_of_an_ideal_solar_cell_0.5_μm_thick_by_direct_absorption_percent": 3.2}, "structure": {"cell": {"a": 5.03, "c": 9.363}, "sites": [["Li", "2b", 0, 0, 0], ["V", "2c", "1/3", "2/3", 0.25], ["Te", "2d", "2/3", "1/3", 0.25], ["O", "12i", 0.0068, 0.3745, 0.1383]], "relaxed_in": "r²SCAN", "starting_structure": "a calculated one from the Alexandria database"}, "ground_state": {"method": "r²SCAN", "program": "dft", "energy_above_hull_meV_per_atom": 66, "magnetic_order": "none"}, "notes_on_the_results": {"notes": ["Every transition is moved up by 1.09 eV, which makes the least direct gap 3.00 eV, as in HSE06. The band gap in HSE06 is 2.84 eV, and without phonons nothing is absorbed between the two.", "The transition across r²SCAN's least direct gap, at Γ, is forbidden or nearly so: its Kane energy 2|p|²/m is under 0.01 eV. The first transition at that point whose mean Kane energy is 1 eV or more lies 0.80 eV higher.", "The polarisations' onsets lie close together: their spread, from where one reaches 1 per μm to where all do, is 0.02 eV.", "Up to 10 eV, the mean ε₂, smoothed by 0.1 eV, has peaks of 7.8 at 3.9 eV, 5.7 at 7.4 eV and 4.5 at 8.4 eV.", "Sunlight (AM1.5G) offers 2.8 mA/cm² above the band gap of 2.84 eV, of which a film 500 nm thick on a mirror, with no reflection at its front, absorbs 1.4 by direct transitions. With only the radiative loss of a perfect absorber with that gap, a film's efficiency would be 3.2%."]}, "run_times": {"this_property": ["HSE06 single point with band energies (18 atoms, 48 k-points, bands at 3 k-points): 50 s on 16 vCPUs (Intel Xeon).", "r²SCAN single point with independent-particle optics (18 atoms, 108 k-points, 126 bands, k·p interpolation between the k-points): 27 s on 4 vCPUs (AMD EPYC).", "r²SCAN single point with independent-particle optics (18 atoms, 108 k-points, 1 k-point for the optics, 35 empty bands): 9 s on 4 vCPUs (AMD EPYC).", "Together these used 16 vCPU-minutes."]}}